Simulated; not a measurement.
{"formula": "TiNbSn", "space_group": "Cmcm", "property": "magnetic moments under pressure", "method": {"name": "r²SCAN, from cells of slightly less and more volume with the shape and atoms relaxed, at 0 K", "program": "dft", "known_error": "In our tests of r²SCAN on three strongly magnetic metals, the net moment's fall with pressure was within 12% of the measured one in two of them, but three times too small in YFe₂, and in 29 crystals whose d ln m/d ln V was 1 or more, another meta-GGA found no magnetic order in half, and typically differed by a factor of two in the rest."}, "notes": ["The values leave out spin–orbit coupling."], "caution": "The crystal's structure or ground state is in some doubt; see the notes after the results.", "values": {"log_moment_slope_with_log_volume": 4.08, "hydrostatic_bulk_modulus_GPa": 133}, "structure": {"cell": {"a": 3.519, "b": 14.007, "c": 4.547}, "sites": [["Ti", "4c", 0, 0.0733, 0.25], ["Nb", "4c", 0, 0.7381, 0.25], ["Sn", "4c", 0, 0.4014, 0.25]], "relaxed_in": "r²SCAN", "starting_structure": "a calculated one from the Open Quantum Materials Database"}, "ground_state": {"method": "r²SCAN", "program": "dft", "energy_above_hull_meV_per_atom": 11, "magnetic_order": "antiferromagnetic"}, "notes_on_the_results": {"notes": ["With 2% less and more volume (steps of 0.02 in ln V), and the shape and atoms relaxed, in the same magnetic order, the pressure changes by +2.78 and −2.55 GPa, which is a bulk modulus of 133 GPa. Each 1% of volume changes a by 0.39%, b by 0.32% and c by 0.29%.", "The integral of the spin density's size, which is 0.23 μB per atom, changes by −8.26% when squeezed and by +8.07% when stretched, so d ln m/d ln V is 4.08.", "The remaining notes are on the crystal's structure and ground state.", "DFT often gives a metal weak moments that the real one lacks, so this one's may not be real."]}, "run_times": {"this_property": ["r²SCAN relaxation in a fixed cell, 7 runs (12 atoms, 384 k-points, spin-polarised): from 29 s to 59 s (both of those: 3 steps) on 16 vCPUs, summing to 4.8 min."]}}